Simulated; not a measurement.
{"formula": "WAl2", "space_group": "P6_422", "property": "lattice thermal conductivity", "of": {"temperature_K": 300}, "method": {"name": "harmonic phonons by finite displacements in r²SCAN", "program": "Our DFT code for the forces and phonopy 4.13 for the interpolation, with our own scripts for the force constants and sums", "known_error": "In our tests of r²SCAN, 11 of 136 crystals with a measured structure had an imaginary mode, and in 7 crystals whose lowest mode was at 20i to 73i cm⁻¹, VASP's lay within 9 cm⁻¹ of it."}, "notes": ["The electrons are smeared by 0.15 eV, which weakens any anomaly that comes from the Fermi surface.", "In a metal an imaginary mode can depend on the functional: in our test on a compound without moments, one of about 70i cm⁻¹ in r²SCAN was a real 75 in PBEsol.", "The k-points can move a metal's low modes far: in our tests a denser mesh raised one by half in one metal, and made a large imaginary one real in another.", "The values leave out spin–orbit coupling.", "The remaining notes are on the crystal's structure and ground state.", "A real form can lie above another if it is made at high pressure or temperature. DFT can also misrank two forms, as r²SCAN puts rutile above anatase, and hcp Co above bcc."], "caution": "Some of these results are doubtful; see the notes after them.", "values": {"conductivity_W_per_m_K": null}, "structure": {"cell": {"a": 4.834, "c": 6.757}, "sites": [["W", "3c", 0.5, 0, 0], ["Al", "6i", 0.1685, 0.337, 0]], "relaxed_in": "r²SCAN", "starting_structure": "a calculated one from the Materials Project"}, "ground_state": {"method": "r²SCAN", "program": "our DFT code", "energy_above_hull_meV_per_atom": 162, "magnetic_order": "none"}, "notes_on_the_results": {"notes": ["No conductivity was calculated, since the Boltzmann equation needs every phonon to be real.", "The imaginary modes weren't calculated again with more k-points, although too few can make one where the bands are steep.", "There are imaginary modes at 4 of the 4 wavevectors that were calculated. The lowest calculated mode is 116i cm⁻¹ at Γ. It has 79% of its kinetic energy on W and 21% on Al, and moves the atoms mostly perpendicular to c. So the crystal, as calculated, would distort at 0 K, unless zero-point motion prevents it. Heat can make such a structure stable, which harmonic phonons can't show.", "The remaining notes are on the crystal's structure and ground state.", "Another structure of this formula, one from Alexandria in space group Cmcm, lies 109 meV per atom below the crystal."]}, "run_times": {"this_property": ["Our DFT code, r²SCAN single point (9 atoms, 800 k-points): 16 s on 4 vCPUs (AMD EPYC).", "Our DFT code, r²SCAN single point, 26 runs: from 16 s (9 atoms, 800 k-points) to 46 s (18 atoms, 400 k-points) on 16 vCPUs (AMD EPYC), summing to 15 min.", "phonopy, phonon spectrum and thermal properties from given force constants (9 atoms): 2 s on 4 vCPUs (AMD EPYC).", "phonopy, phonon density of states from given force constants (9 atoms): 2 s on 4 vCPUs (AMD EPYC).", "Together these used 3.9 vCPU-hours."]}}